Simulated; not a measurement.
{"formula": "K4NaPu3O8", "space_group": "R-3m", "property": "relaxed structure and formation energy", "method": {"name": "r²SCAN", "program": "dft", "known_error": "On compounds of Pa to Cm in our tests, with or without rVV10, it missed over 50 measured formation enthalpies by 0.07 to 0.08 eV per atom and 147 volumes by 2.2% on average."}, "notes": ["A learned potential took the relaxation's first steps, and DFT finished it. No distortion of lower symmetry was looked for, except any that an order of spins or orbitals brings, so the crystal may be unstable against one.", "The values with spin–orbit coupling rest on a further run, with no atom moved and the spins started along c. All the others leave it out. With Pa to Cm we haven't tested the coupling's effect on the formation energy against measurement, and it can differ much between functionals and between programs.", "The hull is built from a list of measured and predicted phases of these elements, in the same method. Most of those were relaxed by a learned potential and then loosely by DFT, which in a few left the potential's cell as it was.", "In our tests the cohesive energies of Th to Cm missed by up to 1 eV per atom.", "The density takes Pu's mass number as 244.", "The states at the Fermi level are averaged over about 0.1 eV.", "A label such as K1 counts that element's sites, in the structure's order.", "The formation energy is relative to bcc K, bcc Na, distorted δ-Pu (not its usual form, antiferromagnetic in r²SCAN, unlike the real metal) and O₂ molecules.", "Our list of phases has no other structure of this formula, so none was compared.", "A partly filled 5f shell has several states in r²SCAN, and a calculation can end in one that is up to 0.1 eV per atom above the lowest, with another gap and another ranking of the magnetic orders.", "The moments on plutonium are the spins alone, without the orbital moment, which opposes the spin and is usually as large or larger. The real moments on plutonium, and their order, may be quite different, or they may vanish.", "Plutonium has no stable isotope, so this crystal is radioactive.", "r²SCAN can give a metal moments that are too large, or that the real one lacks, and can choose the wrong order."], "caution": "Some of these results are doubtful; see the notes after them.", "structure": {"cell": {"a": 7.072, "c": 18.46}, "sites": [["K", "3a", 0, 0, 0], ["K", "9e", 0.5, 0, 0], ["Na", "3b", 0, 0, 0.5], ["Pu", "9d", 0.5, 0, 0.5], ["O", "6c", 0, 0, 0.2311], ["O", "18h", 0.152, 0.848, 0.1043]], "relaxed_in": "r²SCAN", "before_relaxation": {"source": "a calculated one from the Alexandria database", "space_group": "R-3m", "cell": {"a": 7.067, "c": 18.661}, "sites": [["K", "3a", 0, 0, 0], ["K", "9e", 0.5, 0, 0], ["Na", "3b", 0, 0, 0.5], ["Pu", "9d", 0.5, 0, 0.5], ["O", "6c", 0, 0, 0.2315], ["O", "18h", 0.1518, 0.8482, 0.1055]]}}, "values": {"formation_energy_eV_per_atom": -2.608, "energy_above_hull_meV_per_atom": 7, "cohesive_energy_eV_per_atom": 4.92, "band_gap_eV": 0.0, "states_at_fermi_level_per_eV_per_atom": 0.55, "unenhanced_sommerfeld_coefficient_mJ_per_K2_per_mol_of_atoms": 1.29, "density_g_per_cm3": 6.48, "volume_Å3_per_atom": 16.66, "magnetic_order": "ferromagnetic", "kind_of_order_is_decided_in_this_method": false, "net_moment_μB_per_formula_unit": 13.0, "formation_energy_with_spin_orbit_eV_per_atom": -2.622, "band_gap_with_spin_orbit_eV": 0.0, "states_at_fermi_level_with_spin_orbit_per_eV_per_atom": 0.53, "dimensions_of_bonding": 3, "is_polar": false, "nearest_neighbours_Å": {"Pu–O": 2.27, "Na–O": 2.5, "K–O": 2.68}, "neighbours": {"K1": "6 O at 2.68 Å", "K2": "6 O (2 at 2.78 and 4 at 2.88 Å) [KO₆ octahedron, angles 77 to 103°]", "Na": "6 O at 2.50 Å [NaO₆ octahedron, angles 79 to 101°]", "Pu": "6 O (4 at 2.27 and 2 at 2.36 Å) [PuO₆ octahedron, angles 80 to 100°]", "O1": "3 Pu at 2.36 Å and 3 K at 2.78 Å", "O2": "2 Pu at 2.27 Å (102° apart), 1 Na at 2.50 Å and 3 K (1 at 2.68 and 2 at 2.88 Å)"}, "shortest_distances_of_other_pairs_Å": {"K–K": 3.54, "Na–Pu": 3.54, "Pu–Pu": 3.54, "K–Na": 3.69, "K–Pu": 3.69}, "lowest_mixture_of_other_formulas": [{"formula": "K3NaPu2O6", "space_group": "C2/c", "share_of_atoms": 0.75, "formation_energy_eV_per_atom": -2.581, "structure_is_by_analogy": true}, {"formula": "KPuO2", "space_group": "R-3m", "share_of_atoms": 0.25, "formation_energy_eV_per_atom": -2.72, "structure_is_from": "Alexandria"}], "energy_above_that_mixture_meV_per_atom": 7}, "notes_on_the_results": {"notes": ["Through its 6 O, Na shares edges with 6 Pu. Through its 6 O, Pu shares edges with 2 Na and 4 Pu. That count leaves out K.", "The magnetic order is undecided, since the lowest states are too close to rank with confidence.", "Any gap is under 0.05 eV. Its Fermi level lies less than 0.1 eV above a gap of about 0.6 eV, with 1 electron between them for every 16 atoms. r²SCAN puts the filled 5f levels of plutonium too high and the empty ones too low, which can close a gap, and then makes its magnetic order unreliable. Such salts are usually insulators, so the real crystal may well have a gap."]}, "run_times": {"relaxation_and_ground_state": ["The learned potential PET-OMat, first guess at the structure, which DFT may not use (16 atoms): 10 s on 4 vCPUs (AMD EPYC).", "r²SCAN single point, 2 runs (16 atoms, spin-polarised): 71 s (50 k-points) and 71 s (4×4×4 k-mesh, light settings) on 4 vCPUs (Intel Xeon).", "r²SCAN single point, 9 runs (spin-polarised): from 11 s (16 atoms, 4×4×4 k-mesh, light settings) to 2.1 min (16 atoms, 1,024 k-points) on 16 vCPUs, summing to 7.3 min.", "r²SCAN single point (64 atoms, 256 k-points, spin-polarised): 8.8 min on 32 vCPUs (Intel Xeon).", "r²SCAN relaxation, 2 runs (spin-polarised): 2.0 min (16 atoms, 162 k-points, 5 steps) and 20 min (64 atoms, 36 k-points, 8 steps) on 16 vCPUs (Intel Xeon).", "r²SCAN single point with band energies, 2 runs (16 atoms, 1,024 k-points, spin-polarised): 43 s (bands at 16 k-points) and 1.7 min (bands at 111 k-points) on 16 vCPUs.", "r²SCAN single point with density of states (16 atoms, 4×4×4 k-mesh, 8×8×8 k-mesh for the density of states, spin-polarised): 35 s on 16 vCPUs (Intel Xeon).", "r²SCAN+SOC single point with density of states (16 atoms, 4×4×4 k-mesh, 8×8×8 k-mesh for the density of states): 97 s on 16 vCPUs (AMD EPYC).", "Together these used 14 vCPU-hours."]}}